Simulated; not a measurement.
{"formula": "BaLaMg6", "space_group": "Amm2", "property": "optical response and colour of a metal", "method": {"name": "r²SCAN", "program": "dft", "known_error": "In our tests on 21 metals, its reflectance near 633 nm missed the measured one by 4 percentage points in the median, but by 19 to 28 in copper, TiN and AuAl₂, and in an earlier test by 38 in VN."}, "notes": ["The spectrum is that of independent particles, without local fields or spin–orbit coupling. The free electrons' damping isn't calculated, but taken as 0.1 eV. The transitions between bands are smeared by 0.1 eV, and their lifetimes, which would smooth peaks and dips, are left out.", "A reflectance is a flat surface's at normal incidence, and the colour is that of its mirror reflection in daylight. They and ε are means over polarisations. The film is free-standing and has that mean ε, and the sunlight is AM1.5G. The sphere is far smaller than the wavelength, and a value for a range is a mean over photon energy. The dip is the lowest clear local minimum from 390 to 750 nm, and its place is only rough.", "r²SCAN misplaces the f levels of La, so the transitions from or to them are unreliable.", "The lowest plasmon is taken as the first energy at which ε₁ rises through zero with an ε₂ under 2, or under 5 if that zero is sharp. The strongest peak of energy loss can lie far higher. Over 8 eV ε₁ often grazes zero, so the plasmon can be many eV wide, and another zero could have counted. Its energy hasn't been tested against measurement."], "caution": "The crystal's structure or ground state is in some doubt; see the notes after the results.", "structure": {"cell": {"a": 5.317, "b": 7.493, "c": 12.075}, "sites": [["Ba", "2a", 0, 0, 0], ["La", "2b", 0.5, 0, 0.3019], ["Mg", "2a", 0, 0, 0.482], ["Mg", "2b", 0.5, 0, 0.8032], ["Mg", "4d", 0, 0.2183, 0.7377], ["Mg", "4e", 0.5, 0.2067, 0.5649]], "relaxed_in": "r²SCAN", "starting_structure": "a calculated one from the Materials Project"}, "values": {"unscreened_plasma_energy_of_free_electrons_eV": 2.54, "least_unscreened_plasma_energy_over_polarisations_eV": 2.18, "polarisation_of_plasmon_and_onset": "along a", "lowest_plasmon_eV": 9.84, "interband_onset_eV": null, "reflectance_percent": {"450 nm": 55, "550 nm": 62, "633 nm": 67, "650 nm": 67}, "permittivity_at_633_nm": {"ε1": -11, "ε2": 14}, "dip_in_reflectance": {"wavelength_nm": 410, "reflectance_percent": 51}, "interband_ε2": {"0.5 eV": 86, "0.75 eV": 46, "1 eV": 37, "1.25 eV": 29, "1.5 eV": 21, "2 eV": 13, "3 eV": 7.7, "5 eV": 3.0}, "plasmonic_quality_−ε1/ε2_at_633_nm": 0.79, "colour_CIELAB": {"L*": 83, "a*": 2, "b*": 7, "C*": 7}, "sunlight_absorbed_by_an_opaque_piece_percent": 35, "daylight_through_a_10_nm_film_percent": 36, "width_of_hyperbolic_range_eV": 0.0, "absorption_of_a_small_sphere_in_water_um2_per_um3": {"400 to 700 nm": 26, "700 to 1350 nm": 5.2}, "mean_interband_ε2_from_800_to_2500_nm": 39}, "ground_state": {"method": "r²SCAN", "program": "dft", "energy_above_hull_meV_per_atom": 116, "magnetic_order": "none"}, "notes_on_the_results": {"notes": ["The free electrons' plasma energy is 2.54 eV (2.8 along a, 2.2 along b and 2.6 along c). The plasmon is given for light polarised along a, where the crystal conducts best. With the transitions between bands, the lowest plasmon lies at 9.84 eV, where that polarisation's ε₁ rises through zero and ε₂, with the free electrons' part, is 0.20.", "For light polarised along a, the ε₂ of the transitions between bands is already over 1 at 0.3 eV, the lowest energy that is looked at, so no onset is given. A clear window, in which it stays under 1 just above the plasmon, is looked for only where the plasmon lies under 5 eV.", "At 633 nm, depending on the polarisation, it reflects 70% along a, 62% along b and 69% along c, a contrast of 8 points.", "The absorption of a small sphere of it in water has no strong, clear peak between 0.5 and 5 eV, but rises to 177 μm² per μm³ by 5 eV. The sphere's plasmon needs ε₁ near −3.5 and a small ε₂.", "The remaining notes are on the crystal's structure and ground state.", "Learned potentials relaxed some other structures of this formula and put them higher, and DFT didn't calculate them, so one may still be lower."]}, "run_times": {"this_property": ["r²SCAN single point with independent-particle optics (8 atoms, 252 k-points, 63-point k-mesh for the optics, 125 bands, k·p interpolation between the k-points): 2.2 min on 4 vCPUs (Intel Xeon)."]}}